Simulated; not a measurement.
{"formula": "Ba8Ag3Au", "space_group": "R-3m", "property": "magnetic moments under pressure", "method": {"name": "r²SCAN+rVV10, from cells of slightly less and more volume with the shape and atoms relaxed, at 0 K", "program": "dft", "known_error": "In our tests of r²SCAN on three strongly magnetic metals, the net moment's fall with pressure was within 12% of the measured one in two of them, but three times too small in YFe₂, and in 29 crystals whose d ln m/d ln V was 1 or more, another meta-GGA found no magnetic order in half, and typically differed by a factor of two in the rest."}, "notes": ["The values leave out spin–orbit coupling.", "The remaining notes are on the crystal's structure and ground state.", "r²SCAN+rVV10 can give a metal moments that are too large, or that the real one lacks, and can choose the wrong order."], "values": {"log_moment_slope_with_log_volume": null, "hydrostatic_bulk_modulus_GPa": null}, "structure": {"cell": {"a": 9.564, "c": 22.463}, "sites": [["Ba", "6c", 0, 0, 0.2486], ["Ba", "18h", 0.1635, 0.8365, 0.5809], ["Ag", "9d", 0.5, 0, 0.5], ["Au", "3b", 0, 0, 0.5]], "relaxed_in": "r²SCAN+rVV10", "starting_structure": "a calculated one from the Alexandria database"}, "ground_state": {"method": "r²SCAN+rVV10", "program": "dft", "energy_above_hull_meV_per_atom": 58, "magnetic_order": "ferromagnetic", "kind_of_order_is_decided_in_this_method": false}, "notes_on_the_results": {"notes": ["Under pressure the energy jumps in a strained cell, as it does where the electrons end in another state, so the numbers that follow may be far off, and don't count as results. With 2% less and more volume (steps of 0.02 in ln V), and the shape and atoms relaxed, in the same magnetic order, the pressure changes by +0.10 and −0.24 GPa, which is a bulk modulus of 8.6 GPa. Each 1% of volume changes a by 0.17% and c by 0.67%. The integral of the spin density's size, which is 0.25 μB per atom, changes by −24.00% when squeezed and by −1.74% when stretched. Those make no single slope, as where the spin state changes. The squeezed side alone gives a d ln m/d ln V of 12.00 and the stretched side −0.87, and neither counts as a result."]}, "run_times": {"this_property": ["r²SCAN+rVV10 relaxation in a fixed cell, 8 runs (12 atoms, 196 k-points, spin-polarised): from 27 s (1 step) to 4.0 min (3 steps) on 16 vCPUs, summing to 14 min."]}}